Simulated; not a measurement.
{"formula": "CaMo2O7", "space_group": "P2_1", "property": "refractive index and optical absorption", "method": {"name": "r²SCAN by independent particles, moved to HSE06's gap, without excitons, local fields, phonons or spin–orbit coupling", "program": "dft", "known_error": "In our tests on 54 crystals with direct gaps over 1.2 eV, it missed the refractive index measured below the gap by 3% on average, while Abbe numbers were about a quarter too high, and absorption near the edge was often only half the measured."}, "notes": ["The onsets share the error of HSE06's gap. In our tests on 35 oxides of early transition metals to which it gave over 4 eV, HSE06's gap was always wider than the measured one, mostly an edge of absorption, by 1.0 eV on average.", "Coordinates of k are in the reciprocal axes of the conventional cell.", "The remaining notes are on the crystal's structure and ground state.", "In a wide-gap oxide of Ti, V, Nb, Ta, Mo or W, the gap in r²SCAN is typically 0 to 15% below the measured edge of absorption, by our tests."], "values": {"refractive_index_at_long_wavelengths": 1.82, "electronic_permittivity": 3.31, "refractive_index_at_589_nm": 1.86, "refractive_index_at_589_nm_by_polarisation": {"at 33° from a": 1.83, "at 22° from c": 1.87, "along b": 1.87}, "birefringence_at_long_wavelengths": 0.04, "birefringence_at_589_nm": 0.041, "abbe_number": 28, "onset_of_direct_absorption_at_1_per_μm_eV": 5.12, "onset_above_band_gap_eV": 0.02, "onset_of_direct_absorption_at_10_per_μm_eV": 5.32, "direct_absorption_at_589_nm_per_μm": 0, "efficiency_of_an_ideal_solar_cell_0.5_μm_thick_by_direct_absorption_percent": 0.0}, "structure": {"cell": {"a": 6.99, "b": 7.333, "c": 7.359, "beta": 100.93}, "sites": [["Ca", "2a", 0.1264, 0, 0.0391], ["Mo", "2a", 0.2429, 0.1082, 0.5648], ["Mo", "2a", 0.3541, 0.5095, 0.0878], ["O", "2a", 0.1019, 0.0457, 0.7267], ["O", "2a", 0.1699, 0.9959, 0.3533], ["O", "2a", 0.1865, 0.6843, 0.012], ["O", "2a", 0.2056, 0.3163, 0.0663], ["O", "2a", 0.2274, 0.3369, 0.5315], ["O", "2a", 0.4765, 0.9905, 0.0546], ["O", "2a", 0.4925, 0.548, 0.3247]], "relaxed_in": "r²SCAN", "starting_structure": "a calculated one from the Alexandria database"}, "ground_state": {"method": "r²SCAN", "program": "dft", "energy_above_hull_meV_per_atom": 98, "magnetic_order": "none"}, "notes_on_the_results": {"notes": ["Every transition is moved up by 1.10 eV, which makes the least direct gap 5.12 eV, as in HSE06. That is also its band gap, to within 0.02 eV.", "The transition across r²SCAN's least direct gap, at a point near k = (0.03, 0, 0.26), is weak: its Kane energy 2|p|²/m is 0.06 eV, as a mean over polarisations. The first transition at that point whose mean Kane energy is 1 eV or more lies 1.15 eV higher.", "The polarisations' onsets lie close together: their spread, from where one reaches 1 per μm to where all do, is 0.04 eV.", "Up to 12 eV, the mean ε₂, smoothed, has peaks of 5.1 at 6.5 eV, 4.2 at 8.8 eV, 4.1 at 10.7 eV and 3.2 at 11.6 eV."]}, "run_times": {"this_property": ["HSE06 single point with band energies (20 atoms, 16 k-points, bands at 3 k-points): 29 s on 16 vCPUs (AMD EPYC).", "r²SCAN single point with independent-particle optics, 2 runs (20 atoms, 48 k-points): 44 s (1 k-point for the optics, 70 empty bands) and 12 min (103 empty bands) on 4 vCPUs (AMD EPYC).", "Together these used 59 vCPU-minutes."]}}